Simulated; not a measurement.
{"formula": "NH4B11O16(OH)2", "space_group": "C2/c", "property": "band gap", "method": {"name": "HSE06, without phonons or spin–orbit coupling, but for the values that name the coupling", "program": "dft"}, "values": {"band_gap_eV": 7.67, "gap_type": "direct", "valence_top_at": "Γ", "conduction_bottom_at": "Γ", "least_direct_gap_eV": 7.67, "band_gap_with_spin_orbit_eV": 7.67}, "structure": {"cell": {"a": 14.177, "b": 9.952, "c": 10.686, "beta": 108.04}, "sites": [["N", "4e", 0, 0.2337, 0.25], ["H", "8f", 0.0586, 0.1742, 0.2994], ["H", "8f", 0.02, 0.2921, 0.1831], ["H", "8f", 0.194, 0.2715, 0.8163], ["B", "4e", 0, 0.862, 0.25], ["B", "8f", 0.0249, 0.2589, 0.9557], ["B", "8f", 0.0967, 0.0864, 0.6032], ["B", "8f", 0.1438, 0.4376, 0.0719], ["B", "8f", 0.2202, 0.022, 0.4891], ["B", "8f", 0.2283, 0.3673, 0.678], ["O", "8f", 0.056, 0.1947, 0.5246], ["O", "8f", 0.06, 0.2267, 0.857], ["O", "8f", 0.0634, 0.3558, 0.0505], ["O", "8f", 0.0669, 0.0519, 0.7065], ["O", "8f", 0.1555, 0.4632, 0.6645], ["O", "8f", 0.1648, 0.0071, 0.5711], ["O", "8f", 0.2072, 0.4268, 0.9987], ["O", "8f", 0.21, 0.1263, 0.4006], ["O", "8f", 0.238, 0.263, 0.7623]], "relaxed_in": "r²SCAN+rVV10", "starting_structure": "a measured one from the Crystallography Open Database"}, "ground_state": {"method": "r²SCAN+rVV10", "program": "dft", "energy_above_hull_meV_per_atom": 13, "band_gap_eV": 6.39, "magnetic_order": "none"}, "notes_on_the_results": {"notes": ["Spin–orbit coupling doesn't change the gap in r²SCAN on this structure, and so is taken not to change HSE06's."], "on_the_method": {"known_error": "In our tests on 19 crystals other than halides to which it gave over 6 eV, HSE06 missed the measured gap, mostly an edge of absorption, by 0.65 eV on average, and was usually too narrow."}}, "run_times": {"this_property": ["HSE06 single point with band energies (72 atoms, 9 k-points, bands at 5 k-points): 39 s on 16 vCPUs (AMD EPYC).", "r²SCAN single point, 2 runs (72 atoms): 11 s (18 k-points) and 20 s (60 k-points) on 16 vCPUs (AMD EPYC).", "r²SCAN single point with band energies, 2 runs (72 atoms, 18 k-points): 12 s (bands at 5 k-points) and 27 s (bands at 44 k-points) on 16 vCPUs (AMD EPYC).", "r²SCAN+SOC single point with band energies (72 atoms, 18 k-points, with a search for the band edges over many further k-points): 45 s on 16 vCPUs (AMD EPYC).", "Together these used 41 vCPU-minutes.", "Of these, the runs added for a study of the band edges with spin–orbit coupling (methods run: r²SCAN, r²SCAN+SOC) used 31 vCPU-minutes.", "A calculation may also rest on runs that weren't added for it."]}}